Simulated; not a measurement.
{"formula": "PtHg2", "space_group": "P4/mmm", "property": "relaxed structure and ground state", "method": {"name": "optB86b-vdW", "program": "VASP 6.6.1", "in_general": "The crystal is relaxed with density functional theory in VASP, a plane-wave PAW code, using optB86b-vdW, a nonlocal van der Waals functional, with spin. DFT starts from a learned potential's guess (PET-MAD or PET-OMat) where that lies near the starting structure, and from the starting structure too where the guess goes far. A few collinear magnetic orders are tried wherever a moment survives, and the relaxation keeps the starting symmetry unless such an order lowers it. All this is at 0 K, for perfectly ordered crystals, without zero-point energy, spin–orbit coupling or a Hubbard U. VASP gives the energies, forces and stresses, and our own optimiser moves the atoms and the cell, with the stress corrected for the finite cutoff."}, "values": {"volume_Å3_per_atom": 22.4, "density_g_per_cm3": 14.73, "formation_energy_eV_per_atom": -0.036, "band_gap_eV": 0.0, "magnetic_order": "none"}, "structure": {"cell": {"a": 4.764, "c": 2.962}, "sites": [["Pt", "1a", 0, 0, 0], ["Hg", "2e", 0, 0.5, 0.5]], "relaxed_in": "optB86b-vdW", "starting_structure": "a measured one from the Crystallography Open Database", "before_relaxation": {"space_group": "P4/mmm", "cell": {"a": 4.687, "c": 2.913}, "sites": [["Pt", "1a", 0, 0, 0], ["Hg", "2e", 0, 0.5, 0.5]]}}, "measured": ["Measured at an unlisted temperature: a = 4.687 Å and c = 2.913 Å (Monatshefte für Chemie 84, 211, 1953; COD 1523216). The relaxed volume is 5.0% larger."], "notes_on_the_results": {"notes": ["Relaxed PtHg₂: space group P4/mmm, 3 atoms in the primitive cell, 22.40 Å³ per atom, 14.73 g/cm³", "Neighbours: Pt has 8 Hg at 2.80 Å and 2 Pt at 2.96 Å. Hg has 4 Pt at 2.80 Å and 6 Hg (2 at 2.96 and 4 at 3.37 Å).", "Formation energy: −0.036 eV per atom, from fcc Pt (space group Fm-3m) and β-Hg (space group I4/mmm; optB86b-vdW puts this form 20 meV per atom lower than α-Hg).", "Magnetism: no moments. No lower state came from starting with parallel spins.", "Band gap (optB86b-vdW): none, so it is a metal. The density of states at the Fermi level, averaged over about 0.1 eV, is 0.33 per eV per atom."]}, "run_times": {"this_calculation": ["VASP, optB86b-vdW single point, 3 runs (3 atoms, light settings): from 15 s (350 k-points) to 27 s (350 k-points, spin-polarised) on 16 vCPUs, summing to 61 s.", "The learned potential PET-OMat, finite-difference Hessian to precondition DFT's relaxation, 2 runs (3 atoms): 9 to 10 s each on 4 vCPUs (Intel Xeon).", "VASP, optB86b-vdW relaxation, 2 runs (3 atoms, 3 steps): 71 s (300 k-points) and 2.8 min (1,536 k-points) on 16 vCPUs.", "VASP, optB86b-vdW single point with band energies (3 atoms, 648 k-points, bands at 165 k-points): 37 s on 16 vCPUs (AMD EPYC).", "Together these used 91 vCPU-minutes."]}}